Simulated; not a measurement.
{"formula": "FeNiRhPd", "space_group": "Pmmm", "property": "relaxed structure and formation energy", "method": {"name": "r²SCAN", "program": "dft", "known_error": "On magnetic metals in our tests, it missed measured formation enthalpies by 0.08 eV per atom and volumes by 2% on average. Its competing phases and elements may have used any of our builds. Put on one zero, their energies agreed within 0.13 meV per atom in nine of ten, but about one magnetic run in fifty ended in another state."}, "notes": ["A learned potential took the relaxation's first steps, and DFT finished it. No distortion of lower symmetry was looked for, except any that an order of spins or orbitals brings, so the crystal may be unstable against one.", "The hull is built from a list of measured and predicted phases of these elements, in the same method. Most of those were relaxed by a learned potential and then loosely by DFT, which in a few left the potential's cell as it was.", "In our tests the cohesive energies of 22 transition metals missed by 0.4 eV per atom on average, and a compound carries its elements' errors in proportion.", "The states at the Fermi level are averaged over about 0.1 eV.", "Our list of phases has no other structure of this formula, so none was compared.", "r²SCAN puts the magnetic metals Cr, Fe and Co too low in energy beside many of their compounds, so one that has been made can seem unstable, most of all where that element is among its competing phases. In our tests, the formation energies of CoSb, Co₂P, Zr₂Co, HfCo₂, FeGe, FeSi and Cr₃Si lay about 0.1 to 0.2 eV per atom above measured ones, but those of Pt's alloys with Cr or Fe (CrPt₃, FePt, FePt₃ and Fe₃Pt) lay about as far below.", "The calculation leaves out spin–orbit coupling, which is strong on Rh, and can change or remove the moments, and with them the order and any gap.", "r²SCAN can give a metal moments that are too large, or that the real one lacks, and can choose the wrong order."], "structure": {"cell": {"a": 3.542, "b": 3.802, "c": 3.876}, "sites": [["Fe", "1a", 0, 0, 0], ["Ni", "1g", 0, 0.5, 0.5], ["Rh", "1f", 0.5, 0.5, 0], ["Pd", "1d", 0.5, 0, 0.5]], "relaxed_in": "r²SCAN", "before_relaxation": {"source": "a calculated one from the Alexandria database", "space_group": "Pmmm", "cell": {"a": 3.629, "b": 3.799, "c": 3.884}, "sites": [["Fe", "1a", 0, 0, 0], ["Ni", "1g", 0, 0.5, 0.5], ["Rh", "1f", 0.5, 0.5, 0], ["Pd", "1d", 0.5, 0, 0.5]]}}, "values": {"formation_energy_eV_per_atom": -0.113, "energy_above_hull_meV_per_atom": 34, "cohesive_energy_eV_per_atom": 4.83, "band_gap_eV": 0.0, "states_at_fermi_level_per_eV_per_atom": 0.48, "unenhanced_sommerfeld_coefficient_mJ_per_K2_per_mol_of_atoms": 1.13, "density_g_per_cm3": 10.3, "volume_Å3_per_atom": 13.05, "magnetic_order": "ferromagnetic", "kind_of_order_is_decided_in_this_method": true, "net_moment_μB_per_formula_unit": 5.4, "dimensions_of_bonding": 3, "is_polar": false, "nearest_neighbours_Å": {"Fe–Rh": 2.6, "Ni–Pd": 2.6}, "neighbours": {"Fe": "4 Rh at 2.60 Å, 4 Pd at 2.63 Å and 4 Ni at 2.71 Å [cuboctahedron]", "Ni": "4 Pd at 2.60 Å, 4 Rh at 2.63 Å and 4 Fe at 2.71 Å [cuboctahedron]", "Rh": "4 Fe at 2.60 Å, 4 Ni at 2.63 Å and 4 Pd at 2.71 Å [cuboctahedron]", "Pd": "4 Ni at 2.60 Å, 4 Fe at 2.63 Å and 4 Rh at 2.71 Å [cuboctahedron]"}, "shortest_distances_of_other_pairs_Å": {"Fe–Fe": 3.54, "Ni–Ni": 3.54, "Rh–Rh": 3.54, "Pd–Pd": 3.54}, "lowest_mixture_of_other_formulas": [{"formula": "FeNiPd4", "space_group": "Cmmm", "share_of_atoms": 0.375, "formation_energy_eV_per_atom": -0.137, "structure_is_by_analogy": true}, {"formula": "FeNi2Rh", "space_group": "P4/mmm", "share_of_atoms": 0.375, "formation_energy_eV_per_atom": -0.135, "structure_is_from": "Alexandria"}, {"formula": "FeRh", "space_group": "Pm-3m", "share_of_atoms": 0.167, "formation_energy_eV_per_atom": -0.235, "structure_is_from": "the Materials Project"}, {"formula": "FeRh7", "space_group": "Fm-3m", "share_of_atoms": 0.083, "formation_energy_eV_per_atom": -0.065, "structure_is_from": "Alexandria"}], "energy_above_that_mixture_meV_per_atom": 34}, "notes_on_the_results": {"notes": ["The formation energy is relative to ferromagnetic bcc Fe, ferromagnetic fcc Ni, fcc Rh and fcc Pd (ferromagnetic in r²SCAN, unlike the real metal; the moments lower that metal by about 10 meV per Pd atom)."]}, "run_times": {"relaxation_and_ground_state": ["The learned potential PET-OMat, first guess at the structure, which DFT may not use (4 atoms): 11 s on 4 vCPUs (AMD EPYC).", "r²SCAN single point, 16 runs: from 10 s (4 atoms, 588 k-points, light settings) to 38 s (8 atoms, 320 k-points, spin-polarised, light settings) on 4 vCPUs (Intel Xeon), summing to 6.2 min.", "r²SCAN single point, 2 runs (spin-polarised): 16 s (16 atoms, 160 k-points, light settings) and 16 s (8 atoms, 900 k-points) on 16 vCPUs (Intel Xeon).", "r²SCAN relaxation, 4 runs (spin-polarised): from 12 s (4 atoms, 686 k-points, 5 steps) to 32 s (4 atoms, 4,004 k-points, 5 steps) on 16 vCPUs (Intel Xeon), summing to 81 s.", "r²SCAN single point with band energies (4 atoms, 4,004 k-points, bands at 615 k-points, spin-polarised): 28 s on 16 vCPUs (Intel Xeon).", "Together these used 63 vCPU-minutes."]}}